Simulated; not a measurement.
{"material": "amorphous SiO₂/largely crystalline HfO₂ with an oxide layer of 75% W and 25% Pb", "family": "dipole layers between amorphous silica and largely crystalline hafnia", "design": {"dopant": "Pb", "codopant": "W", "share": 75}, "added_cations_1e14_per_cm2": {"Pb": 1.81, "W": 5.44}, "method": "Learned potentials made this structure. NEP89 quenched the two films, and PET-MAD relaxed them, and then, with every mass set to 25 u, melted the middle of the stack at 5000 K, held it at 3200 K for 4.5 ps, cooled it to 1400 K in 9 ps and then to 100 K, and relaxed it. r²SCAN at 500 eV (PAW, Γ point, dipole correction) then relaxed it for up to 12 steps, towards 0.12 eV/Å. Atoms tagged 0 stayed where the potentials put them, and those tagged 2 moved as one body. The undoped stacks' and crystalline oxides' values were calculated beforehand in the DFT code, with the same PAW files. A threshold shift is the vacuum step of a blank, which is the same stack with a layer of HfO₂, less this stack's.", "check_against_measurements": "This method missed its check: for six elements, differences between mean shifts were 0.32 V off, where 0.25 was allowed and predicting no change gives 0.44. That supports a large change's direction, and not its size. The other quantities are unchecked. No measured shift was compared for Pb. No measured shift was compared for W.", "limits": "There is no silicon channel, gate metal or fixed charge, and the layer was put at the interface by hand. The potentials have no explicit long-range electrostatics. PET-MAD's energies favour large dipoles more than r²SCAN's do, so it probably exaggerates differences between layers. The slab's free faces can set its gap. The melt's height is fixed by an assumed volume for each oxide, which the added thickness mostly repeats.", "note": "This is one small glass. Its step scatters from glass to glass by 0.6 to 1.2 V, depending on the layer, so only the mean of many is a prediction. A state's shares are as the DFT code divides it among the atoms, and another division would give other shares.", "zero_of_the_shifts": "The blank only adds HfO₂ to HfO₂, which should shift nothing, yet its vacuum step lies 0.26 ± 0.05 V from that of the stack with no layer, for an unknown cause. So the zero of these shifts is unsure by about that much, and those from the blank were mostly more negative than the measured ones.", "threshold_shift_of_all_cells_V": {"mean": -0.523, "standard_error": 0.065, "cells": 128, "mean_from_the_stack_with_no_layer": -0.258}, "r2SCAN": {"vacuum_step_hafnia_less_silica_eV": -0.527, "slab_gap_eV": 2.897, "highest_filled_state_shares": {"O": 0.95, "Si": 0.0, "Hf": 0.05, "W": 0.0, "Pb": 0.0}, "lowest_empty_state_shares": {"O": 0.38, "Si": 0.0, "Hf": 0.03, "W": 0.58, "Pb": 0.01}, "threshold_shift_V": -0.448, "largest_force_left_eV_per_angstrom": 0.108, "dopants": {"Pb": {"effective_coordination_number": 4.63, "oxygen_bond_angstrom": 2.423, "share_of_its_oxygens_on_Si": 0.3, "share_of_its_oxygens_on_Hf": 0.1}, "W": {"effective_coordination_number": 4.28, "oxygen_bond_angstrom": 1.817, "share_of_its_oxygens_on_Si": 0.08, "share_of_its_oxygens_on_Hf": 0.46}}, "Si_O_Si_bridges": 46, "oxygens_on_one_Si": 4, "O_O_bonds": 0}, "structure_from_the_learned_potentials": {"cell_angstrom": [10.5, 10.5, 31.0], "elements": "O O O O O O Si O Si Si Si O O O O O Si Si Si O O O O O O Si Si Si O O O Si O O O O Si O O O O Si O O O O Si Si O O Si Si O O Si O O O O O Si Si Si Si O O O Si O O O Si O O Hf O O Hf O Hf O O O Hf O Hf O O O O Hf O Hf Hf Hf Hf O O O O O O Hf O O O Hf O Hf O O O O Hf O O Hf Hf O O O Hf O O Hf O Hf O O O Hf Hf O O O Hf Hf O O O O Hf O O O W O W O O O O O O O W O O O W O W O W O O Pb O O Pb O O", "tags": "1011100110110100010100100110001000010111100100001000111100111110010101012111221222212211122121112112112221111211222212122112211221112212211122211111111111111111111111111111", "positions_angstrom": [[7.755, 2.439, 10.211], [5.072, 6.774, 6.692], [5.234, 6.64, 10.34], [7.724, 4.435, 11.741], [0.767, 8.228, 12.225], [7.881, 7.636, 6.355], [1.552, 8.604, 6.697], [6.815, 8.55, 11.262], [4.648, 5.225, 9.767], [4.148, 9.952, 6.53], [7.667, 9.922, 11.469], [3.928, 4.401, 13.421], [2.979, 3.093, 6.599], [7.415, 6.892, 19.626], [3.766, 5.393, 8.422], [9.77, 1.144, 8.787], [4.413, 2.364, 6.831], [5.601, 10.468, 13.664], [8.202, 1.289, 9.19], [3.673, 4.486, 10.826], [1.189, 4.68, 8.181], [5.832, 3.13, 6.523], [1.487, 0.192, 12.272], [2.469, 7.542, 7.562], [9.342, 5.638, 5.634], [0.792, 6.661, 11.827], [3.012, 0.724, 12.02], [9.357, 4.074, 6.08], [6.7, 7.83, 8.546], [0.802, 9.751, 7.561], [1.057, 6.519, 10.216], [0.252, 5.694, 9.042], [4.373, 0.968, 5.982], [9.897, 6.681, 8.042], [2.63, 5.498, 6.099], [7.984, 6.558, 10.331], [3.447, 0.871, 8.984], [5.557, 2.946, 11.837], [0.53, 9.78, 10.08], [5.987, 4.29, 9.638], [9.827, 6.032, 12.187], [7.42, 2.819, 6.803], [1.883, 1.278, 8.801], [2.991, 2.322, 12.234], [0.444, 3.66, 5.992], [4.423, 2.023, 8.419], [1.805, 4.212, 6.724], [0.62, 0.262, 8.8], [6.788, 0.252, 12.563], [3.784, 10.035, 8.122], [9.432, 7.019, 6.501], [6.34, 7.835, 6.969], [4.084, 0.019, 13.026], [9.744, 4.751, 9.922], [6.652, 7.414, 10.104], [1.919, 5.986, 12.749], [8.34, 2.939, 5.394], [7.462, 1.465, 7.736], [3.465, 6.467, 14.919], [3.625, 0.469, 10.536], [4.047, 3.528, 12.082], [8.817, 5.411, 11.076], [2.761, 5.38, 13.994], [3.541, 6.37, 7.147], [8.438, 3.956, 7.478], [7.714, 10.456, 9.944], [2.795, 9.296, 5.825], [6.737, 3.498, 10.857], [5.598, 9.187, 6.405], [9.231, 9.87, 12.012], [0.24, 7.899, 5.958], [0.34, 9.682, 11.672], [7.782, 3.154, 23.587], [6.159, 8.167, 21.645], [2.961, 6.598, 21.337], [9.183, 1.497, 21.822], [7.782, 10.155, 23.588], [3.944, 1.4, 24.085], [0.327, 3.58, 20.998], [1.278, 6.649, 25.18], [7.826, 1.402, 25.545], [10.31, 6.651, 23.786], [10.309, 3.151, 23.788], [10.22, 0.542, 20.15], [2.573, 4.9, 25.556], [1.279, 3.149, 25.18], [8.736, 8.295, 21.979], [3.493, 8.473, 22.007], [9.966, 6.897, 18.652], [7.826, 4.902, 25.543], [6.533, 3.149, 25.174], [0.146, 2.949, 16.295], [9.196, 4.9, 24.072], [8.634, 3.413, 21.051], [2.317, 3.232, 21.221], [7.323, 9.704, 21.6], [0.132, 1.4, 25.6], [7.874, 7.797, 17.02], [2.24, 4.978, 20.15], [5.386, 1.399, 25.606], [3.804, 10.156, 19.829], [5.37, 1.452, 17.937], [1.279, 10.149, 25.18], [0.132, 4.901, 25.602], [2.532, 6.653, 23.599], [4.477, 7.66, 17.0], [0.266, 5.503, 20.127], [4.03, 2.919, 19.896], [3.514, 1.358, 18.629], [10.308, 10.149, 23.789], [1.094, 6.969, 21.146], [6.201, 0.922, 21.012], [5.057, 10.15, 23.793], [6.532, 6.648, 25.174], [2.573, 1.403, 25.557], [5.385, 8.398, 25.605], [7.379, 6.568, 21.597], [9.196, 1.4, 24.073], [0.912, 8.288, 16.304], [2.531, 3.154, 23.597], [7.783, 6.653, 23.587], [5.424, 3.001, 21.336], [6.63, 4.639, 21.648], [2.574, 8.402, 25.554], [3.945, 8.399, 24.083], [9.17, 5.264, 21.834], [2.673, 10.253, 21.514], [5.386, 4.899, 25.605], [7.825, 8.401, 25.542], [9.135, 2.118, 19.236], [7.051, 1.147, 19.083], [9.295, 3.443, 17.664], [0.131, 8.398, 25.602], [5.057, 3.149, 23.793], [5.574, 1.18, 14.809], [6.533, 10.148, 25.175], [9.196, 8.399, 24.072], [0.836, 9.809, 21.167], [7.364, 3.203, 14.678], [3.857, 4.688, 21.982], [5.057, 6.649, 23.791], [3.944, 4.899, 24.084], [2.531, 10.156, 23.598], [3.864, 7.464, 19.62], [7.66, 2.176, 17.134], [1.734, 3.906, 16.722], [5.178, 3.817, 16.134], [6.344, 2.506, 15.829], [0.164, 0.0, 18.201], [3.692, 1.583, 22.029], [3.152, 5.05, 17.074], [6.892, 2.962, 19.922], [6.058, 9.402, 18.714], [1.752, 4.474, 14.93], [0.678, 4.526, 18.104], [8.315, 6.491, 18.113], [8.923, 4.652, 19.353], [2.619, 2.409, 17.15], [8.34, 10.196, 19.873], [0.168, 9.899, 16.456], [9.065, 9.916, 15.672], [4.948, 5.849, 16.47], [1.279, 0.336, 15.499], [4.423, 8.804, 18.537], [5.807, 9.116, 14.471], [8.49, 5.099, 16.874], [3.053, 8.814, 15.246], [6.092, 6.193, 15.21], [1.836, 1.494, 20.111], [7.785, 8.046, 14.744], [3.424, 9.955, 17.455], [6.041, 5.697, 17.822]]}, "structure_after_r2SCAN": {"cell_angstrom": [10.5, 10.5, 31.0], "elements": "O O O O O O Si O Si Si Si O O O O O Si Si Si O O O O O O Si Si Si O O O Si O O O O Si O O O O Si O O O O Si Si O O Si Si O O Si O O O O O Si Si Si Si O O O Si O O O Si O O Hf O O Hf O Hf O O O Hf O Hf O O O O Hf O Hf Hf Hf Hf O O O O O O Hf O O O Hf O Hf O O O O Hf O O Hf Hf O O O Hf O O Hf O Hf O O O Hf Hf O O O Hf Hf O O O O Hf O O O W O W O O O O O O O W O O O W O W O W O O Pb O O Pb O O", "tags": "1011100110110100010100100110001000010111100100001000111100111110010101012111221222212211122121112112112221111211222212122112211221112212211122211111111111111111111111111111", "positions_angstrom": [[7.763, 2.449, 10.195], [5.072, 6.774, 6.692], [5.235, 6.645, 10.335], [7.741, 4.43, 11.735], [0.803, 8.233, 12.216], [7.881, 7.636, 6.355], [1.552, 8.604, 6.697], [6.848, 8.544, 11.256], [4.658, 5.226, 9.763], [4.148, 9.952, 6.53], [7.702, 9.916, 11.468], [3.968, 4.433, 13.391], [2.979, 3.093, 6.599], [7.422, 6.961, 19.549], [3.766, 5.393, 8.422], [9.77, 1.144, 8.787], [4.413, 2.364, 6.831], [5.643, 10.473, 13.65], [8.202, 1.289, 9.19], [3.686, 4.469, 10.802], [1.189, 4.68, 8.181], [5.832, 3.13, 6.523], [1.523, 0.194, 12.259], [2.469, 7.542, 7.562], [9.342, 5.638, 5.634], [0.803, 6.673, 11.802], [3.044, 0.734, 12.022], [9.357, 4.074, 6.08], [6.7, 7.83, 8.546], [0.802, 9.751, 7.561], [1.054, 6.542, 10.188], [0.252, 5.694, 9.042], [4.373, 0.968, 5.982], [9.897, 6.681, 8.042], [2.63, 5.498, 6.099], [7.981, 6.537, 10.307], [3.447, 0.871, 8.984], [5.57, 2.943, 11.817], [0.555, 9.78, 10.076], [6.003, 4.3, 9.623], [9.833, 6.059, 12.164], [7.42, 2.819, 6.803], [1.883, 1.278, 8.801], [3.011, 2.33, 12.239], [0.444, 3.66, 5.992], [4.423, 2.023, 8.419], [1.805, 4.212, 6.724], [0.62, 0.262, 8.8], [6.828, 0.259, 12.547], [3.784, 10.035, 8.122], [9.432, 7.019, 6.501], [6.34, 7.835, 6.969], [4.13, 0.034, 13.003], [9.753, 4.746, 9.917], [6.659, 7.41, 10.105], [1.944, 5.962, 12.666], [8.34, 2.939, 5.394], [7.462, 1.465, 7.736], [3.44, 6.512, 14.849], [3.645, 0.482, 10.531], [4.065, 3.533, 12.072], [8.826, 5.411, 11.069], [2.774, 5.398, 13.939], [3.541, 6.37, 7.147], [8.438, 3.956, 7.478], [7.729, 10.456, 9.944], [2.795, 9.296, 5.825], [6.749, 3.505, 10.848], [5.598, 9.187, 6.405], [9.268, 9.87, 11.995], [0.24, 7.899, 5.958], [0.376, 9.686, 11.67], [7.757, 3.254, 23.507], [6.13, 8.263, 21.56], [2.924, 6.692, 21.272], [9.163, 1.578, 21.736], [7.756, 10.255, 23.508], [3.918, 1.5, 24.004], [0.304, 3.666, 20.918], [1.252, 6.749, 25.1], [7.8, 1.502, 25.464], [10.284, 6.751, 23.706], [10.284, 3.251, 23.708], [10.192, 0.616, 20.047], [2.547, 5.0, 25.476], [1.253, 3.249, 25.1], [8.702, 8.401, 21.89], [3.453, 8.569, 21.923], [9.97, 6.953, 18.521], [7.8, 5.001, 25.463], [6.507, 3.248, 25.094], [0.109, 2.998, 16.18], [9.17, 5.0, 23.992], [8.626, 3.498, 20.981], [2.296, 3.321, 21.137], [7.291, 9.803, 21.528], [0.106, 1.499, 25.52], [7.834, 7.811, 16.936], [2.215, 5.07, 20.076], [5.36, 1.498, 25.525], [3.781, 10.233, 19.75], [5.368, 1.517, 17.87], [1.253, 10.248, 25.1], [0.106, 5.0, 25.522], [2.506, 6.753, 23.518], [4.42, 7.704, 16.935], [0.256, 5.592, 20.04], [4.007, 3.012, 19.8], [3.506, 1.438, 18.557], [10.283, 10.249, 23.709], [1.06, 7.066, 21.054], [6.178, 1.032, 20.938], [5.031, 10.249, 23.712], [6.507, 6.748, 25.093], [2.547, 1.503, 25.477], [5.36, 8.498, 25.525], [7.357, 6.672, 21.525], [9.17, 1.5, 23.992], [0.953, 8.323, 16.27], [2.505, 3.254, 23.517], [7.758, 6.753, 23.507], [5.395, 3.126, 21.249], [6.6, 4.752, 21.572], [2.548, 8.502, 25.474], [3.919, 8.499, 24.003], [9.149, 5.358, 21.744], [2.646, 10.341, 21.436], [5.36, 4.999, 25.525], [7.799, 8.501, 25.462], [9.121, 2.212, 19.17], [7.038, 1.254, 19.023], [9.291, 3.507, 17.584], [0.106, 8.498, 25.522], [5.031, 3.249, 23.712], [5.617, 1.183, 14.781], [6.507, 10.248, 25.094], [9.171, 8.499, 23.992], [0.811, 9.91, 21.085], [7.335, 3.27, 14.62], [3.836, 4.774, 21.896], [5.031, 6.748, 23.711], [3.918, 4.999, 24.004], [2.505, 10.255, 23.518], [3.84, 7.537, 19.567], [7.666, 2.236, 17.065], [1.703, 3.916, 16.625], [5.152, 3.844, 16.092], [6.338, 2.557, 15.781], [0.086, 0.066, 18.078], [3.658, 1.68, 21.942], [3.118, 5.082, 16.985], [6.877, 3.069, 19.846], [6.03, 9.422, 18.651], [1.753, 4.476, 14.831], [0.682, 4.532, 18.029], [8.305, 6.525, 18.044], [8.91, 4.735, 19.264], [2.593, 2.422, 17.04], [8.305, 10.288, 19.796], [0.158, 9.917, 16.35], [9.084, 9.83, 15.52], [4.899, 5.892, 16.451], [1.242, 0.372, 15.379], [4.386, 8.871, 18.475], [5.833, 9.104, 14.421], [8.441, 5.128, 16.798], [3.057, 8.847, 15.2], [6.041, 6.209, 15.176], [1.811, 1.585, 20.007], [7.738, 7.928, 14.671], [3.412, 10.032, 17.375], [5.982, 5.734, 17.804]]}, "run_times": ["melt and quench of 2 cells with the learned potential PET-MAD, 64 runs (172 atoms): 2,232 to 5,396 s each on 4 vCPUs (AMD EPYC, Intel Xeon).", "r²SCAN relaxation, 128 runs (172 atoms): 120 to 1,000 s each on 16 vCPUs (AMD EPYC, Intel Xeon).", "HSE06 single point, 4 runs (172 atoms): 479 to 562 s each on 16 vCPUs (AMD EPYC)."]}